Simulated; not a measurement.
{"formula": "LaPd2Au4", "space_group": "I4/mmm", "property": "Mössbauer parameters", "of": {"nucleus": "197Au"}, "method": {"name": "r²SCAN", "program": "dft", "known_error": "Those of linear gold(I) were 11 to 38% too small, and those of square-planar gold(III) up to 1.9 mm/s off, most of all where the measured one is near zero."}, "notes": ["Spin–orbit coupling is left out, which can move the gradients at and beside Au. In our tests it moved some heavy elements' by next to nothing, and Bi's in Bi₂Se₃ by over half.", "Where the asymmetry is near 1, the signs and Vzz's axis say little.", "The line was fitted to shifts from −1.47 to +2.45 mm/s, so one outside that range may be further off."], "values": {"sites": {"Au": {"isomer_shift_mm_per_s": null, "quadrupole_splitting_mm_per_s": 2.63, "Vzz_1e21_V_per_m2": 21.8, "asymmetry": 0.94, "Vzz_axis": "at right angles to c (towards a neighbouring La)"}}}, "structure": {"cell": {"a": 7.025, "c": 5.438}, "sites": [["La", "2a", 0, 0, 0], ["Pd", "4d", 0, 0.5, 0.25], ["Au", "8h", 0.3028, 0.3028, 0]], "relaxed_in": "r²SCAN", "starting_structure": "a calculated one from the Alexandria database"}, "ground_state": {"method": "r²SCAN", "program": "dft", "energy_above_hull_meV_per_atom": 33, "magnetic_order": "none"}, "notes_on_the_results": {"notes": ["The parameters are for atoms at rest. Velocities are for the γ ray of 77.3 keV. The splitting has the sign of eQVzz, for the ground level's tabulated quadrupole moment Q of +547 mb (Stone, IAEA, INDC(NDS)-0833, 2021).", "At Au the isomer shift comes out as +3.02 mm/s.", "By Löwdin's projections in the DFT code, Au's d orbitals hold 9.69 electrons, and dxy + dx²−y² − (dxz + dyz)/2 − dz² is +0.04, with z along the axis of Vzz. These counts move charge from anions to cations, so they compare only between sites with like neighbours, and to about 0.03 electron. A positive imbalance makes Vzz more positive, but uneven p orbitals, which aren't counted, often outweigh it.", "The isomer shift is against a source in Pt, from the density at the nucleus by a straight line that is fitted to the measured shifts of 12 sites. It misses those by nearly a fifth of their range, so the shift isn't given as a value."]}, "run_times": {"this_property": ["r²SCAN single point with electric field gradients (7 atoms, 2,880 k-points): 2.2 min on 4 vCPUs (Intel Xeon).", "r²SCAN single point with electric field gradients on a coarser k-mesh as a check (7 atoms, 1,372 k-points): 20 s on 4 vCPUs (Intel Xeon).", "r²SCAN single point (7 atoms, 9×9×9 k-mesh): 15 s on 4 vCPUs (AMD EPYC).", "Together these used 11 vCPU-minutes."]}}